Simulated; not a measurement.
{"material": "amorphous Si₈₃Zr₁₇ oxynitride with 16% N", "family": "silicate glasses and oxynitrides", "design": {"base": "Si", "second": "Zr", "second_percent": 17, "third": null, "third_percent": 0, "fourth": null, "fourth_percent": 0, "nitrogen": 16}, "nominal_atomic_percent": {"N": 10.39, "O": 54.55, "Si": 29.1, "Zr": 5.96}, "method": "One cell of this glass, which learned potentials quenched from the melt and DFT then relaxed. One cell's values scatter about the glass's. Springs kept the hot anions from pairing. So fast a quench leaves more disorder than a real glass has, and the composition may really crystallise or unmix. VASP then calculated the cells in r²SCAN+rVV10 at one k-point, without spin. A cell counts as relaxed if no force is over 0.15 eV/Å. A learned potential proposes how the ions follow a strain or a field, and directions in which it slides are pinned. That can leave one cell's modulus a fifth too high. The moduli are Voigt's averages, an upper bound. Neighbours are counted within 1.32 times the cation's usual distance to its three nearest anions, and their means are over the cations. The mean bond length averages each kind of bond's median. The formation energy is from the elements' crystals and molecules, whose runs had their own cutoff and k-meshes, with no correction. The electrons' responses are plain r²SCAN's. The spectrum is of independent electrons on a finer mesh, with the empty bands raised by HSE06's shift. Tauc's line is fitted where α is 30,000 to 200,000 per cm, and no gap is given where it ends well below the cells' lowest transitions. The index is at 633 nm, from ε∞ in a finite field, with that spectrum's dispersion.", "check_against_measurements": {"summary": "Against measurements on dense films and bulk glasses of oxides and oxynitrides, this method's mean error, and its root-mean-square error in a change, were: density 1% low and 5% (45 cases); Young's modulus 18% low and 21% (29 cases); index 1% high and 3% (34 cases); dielectric constant κ 3% low and 37% (76 cases); Tauc gap 13% low and 23% (31 cases, and 1 with no value). Over amorphous materials of all sorts, they were 1% high and 2% for 50 bond lengths, and 1% high and 13% for 53 coordination numbers. No formation energy or thermal conductivity was compared.", "properties": {"density": {"bar": "met", "least_change_taken_as_resolved": "12%"}, "Young's modulus": {"bar": "missed, with an error in a change of 21% (23% among films), against a bar of 11% and 64% for predicting no change", "least_change_taken_as_resolved": "26%"}, "refractive index": {"bar": "missed, with an error in a change of 4.1% among films, against a bar of 3.5% and 19% for predicting no change", "least_change_taken_as_resolved": "7%"}, "dielectric constant κ": {"bar": "missed, with an error in a change of 37% (45% among films), against a bar of 15% and 90% for predicting no change", "least_change_taken_as_resolved": "57%"}, "Tauc gap": {"bar": "missed, with an error in a change of 23%, against a bar of 9% and 39% for predicting no change", "least_change_taken_as_resolved": "26%"}, "mean bond length": {"bar": "missed, with an error in a change of 2.7% among films, against a bar of 2% and 22% for predicting no change", "least_change_taken_as_resolved": "4%"}, "mean coordination number": {"bar": "missed, with an error in a change of 13% (15% among films), against a bar of 10% and 69% for predicting no change", "least_change_taken_as_resolved": "17%"}}}, "atoms_in_the_cell": {"N": 10, "O": 53, "Si": 28, "Zr": 6}, "density_g_per_cm3": 2.886, "youngs_modulus_gpa": 98.92, "mean_coordination": 4.324, "mean_bond_length_angstrom": 1.755, "formation_energy_ev_per_atom": -2.709, "static_dielectric_constant": 6.272, "refractive_index": 1.677, "bulk_modulus_gpa": 70.5, "shear_modulus_gpa": 39.064, "electronic_dielectric_constant": 2.754, "hse06_gap_between_levels_at_gamma_ev": 5.11, "failures": [], "structure_from_the_learned_potential": {"cubic_cell_side_angstrom": 11.032, "positions_angstrom": {"N": [[9.78, 6.376, 5.588], [1.803, 2.215, 3.244], [2.625, 3.514, 10.156], [0.242, 2.258, 5.658], [9.529, 3.87, 2.413], [3.381, 9.12, 6.541], [9.056, 4.077, 4.889], [4.459, 8.281, 2.13], [8.465, 2.075, 6.564], [10.738, 10.175, 2.634]], "O": [[5.244, 10.822, 8.234], [5.927, 8.717, 4.383], [1.586, 1.023, 10.284], [7.222, 10.861, 5.229], [7.105, 9.461, 9.928], [2.686, 10.4, 8.69], [1.405, 10.805, 5.315], [4.541, 8.445, 8.805], [6.355, 3.764, 0.617], [7.203, 4.762, 6.596], [8.375, 7.077, 10.207], [8.98, 9.316, 0.661], [3.162, 1.595, 1.298], [2.006, 5.784, 0.349], [7.297, 0.571, 0.763], [3.482, 6.191, 9.229], [3.585, 7.38, 4.538], [4.79, 3.695, 8.166], [6.843, 7.86, 1.049], [10.015, 4.287, 7.148], [2.56, 2.004, 8.006], [0.296, 3.795, 0.386], [8.143, 8.507, 5.919], [6.849, 3.473, 3.167], [6.836, 2.115, 9.457], [4.446, 6.638, 6.861], [6.215, 6.525, 8.794], [3.742, 0.615, 5.999], [8.754, 6.221, 7.84], [5.974, 5.803, 2.44], [4.618, 10.263, 0.203], [3.531, 9.934, 4.002], [0.48, 0.469, 7.738], [8.558, 1.561, 3.812], [2.902, 8.197, 10.98], [10.362, 1.445, 1.314], [1.836, 6.721, 6.55], [10.529, 8.116, 7.424], [4.429, 1.691, 3.723], [7.578, 4.506, 9.393], [9.822, 0.024, 5.67], [10.588, 8.752, 4.872], [2.365, 10.109, 1.57], [8.847, 2.961, 10.979], [10.192, 7.267, 2.816], [2.977, 3.088, 5.434], [4.273, 3.768, 2.282], [0.962, 4.564, 4.411], [0.659, 5.309, 9.187], [5.603, 2.413, 5.948], [4.701, 6.327, 0.357], [8.403, 9.337, 3.422], [4.209, 1.71, 9.936]], "Si": [[10.083, 8.804, 3.336], [3.237, 7.432, 6.128], [1.8, 0.693, 8.652], [3.234, 6.64, 10.775], [4.715, 6.893, 8.423], [7.728, 6.115, 9.084], [1.343, 4.604, 10.47], [2.842, 1.952, 10.818], [3.628, 2.918, 8.862], [3.422, 2.426, 2.694], [7.367, 3.285, 10.471], [9.805, 3.04, 6.095], [10.037, 3.059, 1.021], [7.839, 8.447, 10.936], [0.247, 0.583, 6.118], [8.447, 0.875, 5.382], [4.211, 1.997, 5.313], [2.967, 10.353, 5.458], [4.041, 9.767, 8.035], [5.53, 7.08, 1.52], [7.373, 9.316, 4.746], [4.402, 8.573, 3.779], [3.589, 9.274, 0.956], [8.735, 5.258, 6.394], [5.849, 4.205, 2.113], [1.491, 3.045, 4.7], [9.713, 8.046, 6.026], [8.411, 3.225, 3.533]], "Zr": [[0.17, 6.231, 7.497], [6.641, 3.083, 7.455], [8.829, 10.965, 1.745], [6.022, 0.086, 10.138], [10.365, 5.433, 3.694], [1.076, 0.427, 2.131]]}}, "structure_relaxed_by_dft": {"cubic_cell_side_angstrom": 11.013, "positions_angstrom": {"N": [[9.742, 6.368, 5.561], [1.794, 2.24, 3.234], [2.632, 3.501, 10.149], [0.244, 2.247, 5.654], [9.509, 3.849, 2.421], [3.377, 9.093, 6.524], [9.044, 4.069, 4.888], [4.445, 8.273, 2.11], [8.45, 2.073, 6.565], [10.705, 10.191, 2.652]], "O": [[5.246, 10.801, 8.205], [5.91, 8.684, 4.37], [1.584, 1.011, 10.275], [7.185, 10.843, 5.23], [7.112, 9.454, 9.887], [2.69, 10.386, 8.674], [1.398, 10.788, 5.3], [4.538, 8.421, 8.782], [6.356, 3.761, 0.625], [7.182, 4.758, 6.581], [8.378, 7.068, 10.193], [8.976, 9.315, 0.667], [3.166, 1.588, 1.303], [2.015, 5.769, 0.367], [7.264, 0.589, 0.768], [3.47, 6.168, 9.199], [3.559, 7.359, 4.509], [4.771, 3.706, 8.142], [6.835, 7.861, 1.034], [10.006, 4.282, 7.144], [2.545, 2.001, 7.991], [0.314, 3.769, 0.403], [8.127, 8.501, 5.915], [6.829, 3.475, 3.184], [6.827, 2.119, 9.44], [4.453, 6.62, 6.831], [6.21, 6.51, 8.781], [3.735, 0.607, 5.998], [8.744, 6.212, 7.821], [5.972, 5.807, 2.435], [4.609, 10.245, 0.179], [3.52, 9.92, 3.988], [0.464, 0.45, 7.731], [8.532, 1.553, 3.818], [2.896, 8.182, 10.936], [10.341, 1.439, 1.314], [1.834, 6.688, 6.529], [10.512, 8.091, 7.415], [4.415, 1.675, 3.716], [7.574, 4.503, 9.378], [9.791, 0.014, 5.668], [10.579, 8.735, 4.866], [2.355, 10.092, 1.562], [8.846, 2.962, 10.951], [10.17, 7.268, 2.798], [2.98, 3.082, 5.433], [4.267, 3.769, 2.279], [0.954, 4.568, 4.437], [0.66, 5.293, 9.192], [5.605, 2.395, 5.939], [4.703, 6.317, 0.338], [8.383, 9.329, 3.419], [4.214, 1.702, 9.912]], "Si": [[10.07, 8.801, 3.33], [3.233, 7.406, 6.104], [1.787, 0.686, 8.639], [3.231, 6.625, 10.746], [4.711, 6.868, 8.397], [7.725, 6.112, 9.068], [1.352, 4.586, 10.471], [2.848, 1.937, 10.804], [3.617, 2.918, 8.845], [3.413, 2.431, 2.694], [7.362, 3.284, 10.458], [9.792, 3.033, 6.096], [10.024, 3.051, 1.028], [7.839, 8.447, 10.909], [0.238, 0.574, 6.11], [8.417, 0.868, 5.387], [4.208, 1.985, 5.308], [2.958, 10.331, 5.446], [4.039, 9.743, 8.014], [5.523, 7.078, 1.506], [7.347, 9.3, 4.74], [4.383, 8.555, 3.76], [3.578, 9.261, 0.938], [8.715, 5.251, 6.371], [5.841, 4.206, 2.119], [1.488, 3.045, 4.705], [9.695, 8.031, 6.015], [8.391, 3.22, 3.54]], "Zr": [[0.176, 6.206, 7.494], [6.629, 3.086, 7.445], [8.799, 10.955, 1.757], [6.019, 0.095, 10.108], [10.358, 5.434, 3.681], [1.078, 0.439, 2.123]]}}, "run_times": ["melt and quench on the learned potential PET-MAD-S 1.6 (with VASP's single points, to correct its pressure), 6 runs (97 to 100 atoms): 4,090 to 4,851 s each on 4 vCPUs (Intel Xeon).", "r²SCAN+rVV10 relaxation in VASP, 6 runs (97 to 100 atoms): 216 to 1,030 s each on 16 vCPUs (AMD EPYC, Intel Xeon).", "r²SCAN response to a field in VASP, 4 runs (97 to 100 atoms): 835 to 1,590 s each on 16 vCPUs (AMD EPYC, Intel Xeon).", "r²SCAN+rVV10 force constants in VASP, 4 runs (97 to 100 atoms): 468 to 809 s each on 16 vCPUs (AMD EPYC).", "r²SCAN+rVV10 elastic constants in VASP, 6 runs (97 to 100 atoms): 636 to 1,233 s each on 16 vCPUs (AMD EPYC, Intel Xeon).", "HSE06 levels in VASP, 4 runs (97 to 100 atoms): 99 to 171 s each on 16 vCPUs (Intel Xeon).", "r²SCAN optical spectrum in VASP, 4 runs (97 to 100 atoms): 417 to 879 s each on 16 vCPUs (AMD EPYC, Intel Xeon).", "r²SCAN response to a field in VASP (again, by damped steps, as the Born charges had missed their sum rule), 2 runs (97 atoms): 1,877 to 2,568 s each on 16 vCPUs (AMD EPYC, Intel Xeon)."]}